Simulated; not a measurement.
{"formula": "SrCa3N2I2", "space_group": "P3m1", "property": "Bader charges", "method": {"name": "r²SCAN, with Bader's analysis of the density", "program": "our DFT code", "known_error": "In our tests on over 100 crystals, our DFT code's and VASP's mean charges of an element differed by 0.01 e in the median, and by about 0.3 e at most, in perchlorates, where our DFT code's match a calculation with all the electrons."}, "notes": ["A Bader charge is not an oxidation state: in a salt it's usually smaller, and in an alloy it also counts how the atoms share the space.", "Our own script averages the atoms' charges, and gives any maximum of the density on a bond between two like atoms of a non-metal or metalloid to those atoms.", "The values leave out spin–orbit coupling.", "The remaining notes are on the crystal's structure and ground state.", "The gap in r²SCAN is typically 20 to 30% too narrow, by our tests."], "structure": {"cell": {"a": 3.855, "c": 14.779}, "sites": [["Sr", "1a", 0, 0, 0], ["Ca", "1a", 0, 0, 0.3405], ["Ca", "1b", "1/3", "2/3", 0.5007], ["Ca", "1b", "1/3", "2/3", 0.8287], ["N", "1c", "2/3", "1/3", 0.4204], ["N", "1c", "2/3", "1/3", 0.9087], ["I", "1a", 0, 0, 0.6645], ["I", "1b", "1/3", "2/3", 0.1767]], "relaxed_in": "r²SCAN", "starting_structure": "a calculated one from the Open Quantum Materials Database"}, "values": {"mean_charges_e": {"Sr": 1.4, "Ca": 1.45, "N": -2.04, "I": -0.83}, "mean_basin_volumes_Å3": {"Sr": 19.1, "Ca": 13.9, "N": 23.3, "I": 41.3}}, "ground_state": {"method": "r²SCAN", "program": "our DFT code", "energy_above_hull_meV_per_atom": 10, "magnetic_order": "none"}, "run_times": {"this_property": ["Our DFT code, r²SCAN single point with Bader charges (8 atoms, 225 k-points): 22 s on 4 vCPUs (Intel Xeon)."]}}